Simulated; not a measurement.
{"formula": "Mg2ZnN2", "space_group": "I4/mmm", "property": "point defect", "of": {"defect": "O on N's site"}, "method": {"name": "HSE06 supercell at one k-point, with the atoms held where r²SCAN left them after a search in PBEsol, and corrected for its size", "program": "VASP 6.6.1, with our DFT code for the band gap and the permittivities, and pydefect 0.10.1 for the correction"}, "notes": ["Charges from +1 to −1 were calculated, in a supercell of 65 atoms whose images lie 10.0 Å apart. There, at one mean-value k-point, away from Γ, VASP relaxed ten defect structures with PBEsol, and then, with r²SCAN, the best at each charge that the defect held. A relaxation stops, often at its first step in the second functional, once it is predicted to gain under 4 meV more in the first or 8 meV in the second, and that gain is counted. One that runs out of steps may have up to 50 meV left. The size correction (after Kumagai and Oba) uses a static permittivity of 11.7 to 12.7 by axis.", "Only the nearest neighbours are listed, so longer bonds may be left out.", "A shallow level's depth isn't the hybrid's own, since the model takes its mass and permittivity from the study in r²SCAN."], "caution": "Some of these results are doubtful; see the notes after them.", "values": {"host_band_gap_eV": 1.33, "stable_charges": [1, 0], "further_charges_may_be_stable": true, "transition_levels": [{"charges": "+1/0", "above_valence_band_eV": 1.29, "below_conduction_band_eV": 0.04, "kind": "shallow donor"}]}, "structure": {"cell": {"a": 3.128, "c": 12.132}, "sites": [["Mg", "4e", 0, 0, 0.3277], ["Zn", "2a", 0, 0, 0], ["N", "4e", 0, 0, 0.1504]], "relaxed_in": "r²SCAN", "starting_structure": "a calculated one, made by putting other elements into a structure from the Materials Project or the Crystallography Open Database and relaxing it with the learned potential PET-OMat"}, "ground_state": {"method": "r²SCAN", "program": "our DFT code", "energy_above_hull_meV_per_atom": 62, "magnetic_order": "none"}, "notes_on_the_results": {"notes": ["VASP then ran HSE06 on two of the defect's structures and on the perfect cell, with the atoms held. Those are the states that were stable in r²SCAN or might become so, and the hybrid hasn't tested any other charge. The valence-band top is the perfect cell's highest level, moved by r²SCAN's step from its k-point to the true top, and the gap of 1.3 eV is HSE06's by our DFT code.", "As the Fermi level rises through the gap, the defect's charge goes from +1 to 0. (+1/0) is shallow: no deeper state of its electron was found, and a hydrogen-like model with a calculated band mass of 0.42 free-electron masses binds it by roughly 0.038 eV. No negative state was found to be stable in the gap.", "Counting from the valence-band top, the study from r²SCAN's energies, in the same gap, has (+1/0) shallow, about 0.038 eV from the conduction-band bottom by a hydrogen-like model.", "At a charge of +1, it has 1 Zn at 1.86 Å and 5 Mg at 2.12 to 2.30 Å, where N had 1 Zn at 1.82 Å and 5 Mg at 2.15 to 2.23 Å.", "In HSE06 some of the charge is in a band at a charge of 0, so that state is left out.", "At a charge of −1 the extra electrons spread widely from each of the search's usual starting structures that settled in PBEsol, whose conduction band lies too low. So four distorted starting structures were relaxed again at a k-point where that band lies 0.14 eV higher. None gave a settled structure with those electrons localised in the gap. A DX centre isn't ruled out.", "These further numbers aren't settled. A state at a charge of 0 isn't counted, since some of the charge is in a band. If it is counted, then by HSE06's own states, at +1 and 0, (+1/0) lies 0.03 eV below the conduction-band bottom. The energy of so spread an electron depends on the cell. At its one k-point, the perfect crystal's lowest empty level lies 0.26 eV above the conduction-band bottom, and the electron gains up to 0.17 eV by exchange with itself.", "The remaining notes are on the crystal's structure and ground state.", "The crystal lies 62 meV per atom above another structure of this formula, one from our own calculations in space group I4/mmm too but with its atoms arranged differently.", "At its size, the gap in r²SCAN is typically 20 to 40% too narrow, by our tests, and can be under half the real one."], "on_the_method": {"known_error": "Twenty donors' levels were 0.13 eV from measured ones on average, but the eight deeper than 0.1 eV were 0.3 off and the worst 1.2."}}, "run_times": {"this_property": ["Our DFT code, r²SCAN single point (5 atoms, 144 k-points): 3 s on 4 vCPUs (Intel Xeon Platinum 8488C).", "Our DFT code, HSE06 single point with band energies (5 atoms, 243 k-points, bands at 2 k-points): 17 s on 16 vCPUs (Intel Xeon).", "Our DFT code, r²SCAN single point with band energies (5 atoms, 486 k-points, bands at 4 k-points): 3 s on 4 vCPUs (Intel Xeon 6975P-C).", "Our DFT code, r²SCAN DFPT Γ-point phonons, permittivity and Born charges with their ground state (5 atoms, 400 k-points, further k-points of its own for the field's response): 14 s on 16 vCPUs (AMD EPYC).", "pydefect, finite-size charge corrections, 10 runs: 1 to 3 s each on 4 vCPUs, summing to 19 s.", "Its runs, timed or not, include those on the perfect crystal, and the semilocal search for the defect's structures."]}}